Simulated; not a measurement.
{"series": "Wet etching by NH₃, with 3 further water molecules: SiF–NHSiH₃, with F or NHSiH₃ on the centre", "what_changes": "the number of NHSiH₃ groups on the centre", "about": "These values are gathered from the members' own records, and the series may have further members that aren't given here. A pair of members is compared in the methods that have both. The methods disagree on it if two put it in opposite orders, each by more than any stated margin, and it's otherwise too close to tell if one is within that margin. Signs are counted likewise. A percentage is null where the mean size is within the margin. Agreement between methods doesn't show that they're right.", "quantities": [{"quantity": "the free-energy barrier at 25 °C, in kJ/mol, as the largest rise from the separate reactants, their complex or an intermediate", "methods_and_checks": ["Each cluster is a free molecule, whose name gives the bond that breaks after a dash, or as atoms 1 and 2 of its SMILES, and one step's rate isn't a film's etch rate. The functionals' values are def2-TZVPD single points by PySCF 2.15.1, in SMD water unless another continuum is named, on B3LYP-D4's structures, which a learned potential proposed, and with B3LYP-D4's vibrations. Any CCSD(T) is Psi4 1.11's DLPNO, with MP2's correction to the basis limit and ωB97M-V's solvation. The separate reactants are the cluster alone, and the etchant with its waters, each at 1 mol/L but for water, which is pure. Every method's barrier is along the path whose top is the lowest found by ωB97M-V, though it may start from a minimum beside that path, and every method's highest free energy is on that same path, which needn't be the lowest by the other methods. These calculations missed their check against measurements. ωB97M-V's barriers are 13 kJ/mol (17%) off on average for molecules in water, and order 49 of 53 clearly different pairs rightly, but its differences are about as far off as the measured ones are large. Against films' etch rates it's 27 kJ/mol (30%) off for Si, Ge and their compounds, and 44 (54%) too low for metals' oxides. It orders only 24 of 35 clear pairs of films rightly, and wrongly makes nitride faster than silica in dilute HF, and Ge slower than Si in H₂O₂."], "members": [{"member": "SiF₃–NHSiH₃", "note": "Associative.", "ωB97M-V": 48.9, "PBE0-D3(BJ)": 54.6, "r²SCAN-D4": 53.1, "LC-ωPBE-D3(BJ)": 53.3, "CCSD(T)": 49.0, "ωB97M-V in C-PCM": 46.6}, {"member": "Si(NHSiH₃)₂F–NHSiH₃", "note": "Associative.", "ωB97M-V": 74.6, "PBE0-D3(BJ)": 83.9, "r²SCAN-D4": 76.2, "LC-ωPBE-D3(BJ)": 78.9, "ωB97M-V in C-PCM": 79.2}], "agreement": {"margin": 4.0, "all methods": {"on_each_member's_sign": {"agree": 2, "disagree": 0}, "on_each_pair's_order": {"agree": 1, "disagree": 0}}, "PBE0-D3(BJ) against ωB97M-V": {"on_each_member's_sign": {"agree": 2, "disagree": 0}, "on_each_pair's_order": {"agree": 1, "disagree": 0}, "mean_difference": 7.5, "mean_absolute_difference_as_percent_of_the_mean_size": 12.1, "mean_absolute_difference_in_changes_between_members_as_percent_of_their_mean_size": 14.0}, "r²SCAN-D4 against ωB97M-V": {"on_each_member's_sign": {"agree": 2, "disagree": 0}, "on_each_pair's_order": {"agree": 1, "disagree": 0}, "mean_difference": 2.9, "mean_absolute_difference_as_percent_of_the_mean_size": 4.7, "mean_absolute_difference_in_changes_between_members_as_percent_of_their_mean_size": 10.1}, "LC-ωPBE-D3(BJ) against ωB97M-V": {"on_each_member's_sign": {"agree": 2, "disagree": 0}, "on_each_pair's_order": {"agree": 1, "disagree": 0}, "mean_difference": 4.35, "mean_absolute_difference_as_percent_of_the_mean_size": 7.0, "mean_absolute_difference_in_changes_between_members_as_percent_of_their_mean_size": 0.4}, "ωB97M-V in C-PCM against ωB97M-V": {"on_each_member's_sign": {"agree": 2, "disagree": 0}, "on_each_pair's_order": {"agree": 1, "disagree": 0}, "mean_difference": 1.15, "mean_absolute_difference_as_percent_of_the_mean_size": 5.6, "mean_absolute_difference_in_changes_between_members_as_percent_of_their_mean_size": 26.8}}}, {"quantity": "the path's highest free energy above the separate reactants at 25 °C, in kJ/mol", "methods_and_checks": ["Each cluster is a free molecule, whose name gives the bond that breaks after a dash, or as atoms 1 and 2 of its SMILES, and one step's rate isn't a film's etch rate. The functionals' values are def2-TZVPD single points by PySCF 2.15.1, in SMD water unless another continuum is named, on B3LYP-D4's structures, which a learned potential proposed, and with B3LYP-D4's vibrations. Any CCSD(T) is Psi4 1.11's DLPNO, with MP2's correction to the basis limit and ωB97M-V's solvation. The separate reactants are the cluster alone, and the etchant with its waters, each at 1 mol/L but for water, which is pure. Every method's barrier is along the path whose top is the lowest found by ωB97M-V, though it may start from a minimum beside that path, and every method's highest free energy is on that same path, which needn't be the lowest by the other methods. These calculations missed their check against measurements. ωB97M-V's barriers are 13 kJ/mol (17%) off on average for molecules in water, and order 49 of 53 clearly different pairs rightly, but its differences are about as far off as the measured ones are large. Against films' etch rates it's 27 kJ/mol (30%) off for Si, Ge and their compounds, and 44 (54%) too low for metals' oxides. It orders only 24 of 35 clear pairs of films rightly, and wrongly makes nitride faster than silica in dilute HF, and Ge slower than Si in H₂O₂."], "members": [{"member": "SiF₃–NHSiH₃", "ωB97M-V": 28.2, "PBE0-D3(BJ)": 30.0, "r²SCAN-D4": 25.7, "LC-ωPBE-D3(BJ)": 30.9, "CCSD(T)": 31.1, "ωB97M-V in C-PCM": 28.8}, {"member": "Si(NHSiH₃)₂F–NHSiH₃", "ωB97M-V": 74.6, "PBE0-D3(BJ)": 83.9, "r²SCAN-D4": 76.2, "LC-ωPBE-D3(BJ)": 78.9, "ωB97M-V in C-PCM": 79.2}], "agreement": {"margin": 4.0, "all methods": {"on_each_member's_sign": {"agree": 2, "disagree": 0}, "on_each_pair's_order": {"agree": 1, "disagree": 0}}, "PBE0-D3(BJ) against ωB97M-V": {"on_each_member's_sign": {"agree": 2, "disagree": 0}, "on_each_pair's_order": {"agree": 1, "disagree": 0}, "mean_difference": 5.55, "mean_absolute_difference_as_percent_of_the_mean_size": 10.8, "mean_absolute_difference_in_changes_between_members_as_percent_of_their_mean_size": 16.2}, "r²SCAN-D4 against ωB97M-V": {"on_each_member's_sign": {"agree": 2, "disagree": 0}, "on_each_pair's_order": {"agree": 1, "disagree": 0}, "mean_difference": -0.45, "mean_absolute_difference_as_percent_of_the_mean_size": 4.0, "mean_absolute_difference_in_changes_between_members_as_percent_of_their_mean_size": 8.8}, "LC-ωPBE-D3(BJ) against ωB97M-V": {"on_each_member's_sign": {"agree": 2, "disagree": 0}, "on_each_pair's_order": {"agree": 1, "disagree": 0}, "mean_difference": 3.5, "mean_absolute_difference_as_percent_of_the_mean_size": 6.8, "mean_absolute_difference_in_changes_between_members_as_percent_of_their_mean_size": 3.4}, "ωB97M-V in C-PCM against ωB97M-V": {"on_each_member's_sign": {"agree": 2, "disagree": 0}, "on_each_pair's_order": {"agree": 1, "disagree": 0}, "mean_difference": 2.6, "mean_absolute_difference_as_percent_of_the_mean_size": 5.1, "mean_absolute_difference_in_changes_between_members_as_percent_of_their_mean_size": 8.6}}}, {"quantity": "the free energy of the whole reaction with the neutral reagent, between separate molecules with no explicit water at 25 °C, in kJ/mol", "methods_and_checks": ["Each cluster is a free molecule, whose name gives the bond that breaks after a dash, or as atoms 1 and 2 of its SMILES, and one step's rate isn't a film's etch rate. The functionals' values are def2-TZVPD single points by PySCF 2.15.1, in SMD water unless another continuum is named, on B3LYP-D4's structures, which a learned potential proposed, and with B3LYP-D4's vibrations. Any CCSD(T) is Psi4 1.11's DLPNO, with MP2's correction to the basis limit and ωB97M-V's solvation. The separate reactants are the cluster alone, and the etchant with its waters, each at 1 mol/L but for water, which is pure.", "Against eight measured equilibria, ωB97M-V's net reactions are 28 kJ/mol (109%) too favourable for the four in which HF replaces a borate's OH, and 6 (47%) off on average for the rest."], "members": [{"member": "SiF₃–NHSiH₃", "ωB97M-V": 0.7, "PBE0-D3(BJ)": 0.8, "r²SCAN-D4": 0.3, "LC-ωPBE-D3(BJ)": 0.6, "CCSD(T)": 2.5, "ωB97M-V in C-PCM": 1.6}, {"member": "Si(NHSiH₃)₂F–NHSiH₃", "ωB97M-V": 8.3, "PBE0-D3(BJ)": 10.0, "r²SCAN-D4": 7.9, "LC-ωPBE-D3(BJ)": 11.6, "CCSD(T)": 9.3, "ωB97M-V in C-PCM": 8.8}], "agreement": {"margin": 4.0, "all methods": {"on_each_member's_sign": {"agree": 1, "disagree": 0, "too_close_to_tell": 1}, "on_each_pair's_order": {"agree": 1, "disagree": 0}}, "PBE0-D3(BJ) against ωB97M-V": {"on_each_member's_sign": {"agree": 1, "disagree": 0, "too_close_to_tell": 1}, "on_each_pair's_order": {"agree": 1, "disagree": 0}, "mean_difference": 0.9, "mean_absolute_difference_as_percent_of_the_mean_size": 20.0, "mean_absolute_difference_in_changes_between_members_as_percent_of_their_mean_size": 21.1}, "r²SCAN-D4 against ωB97M-V": {"on_each_member's_sign": {"agree": 1, "disagree": 0, "too_close_to_tell": 1}, "on_each_pair's_order": {"agree": 1, "disagree": 0}, "mean_difference": -0.4, "mean_absolute_difference_as_percent_of_the_mean_size": 8.9, "mean_absolute_difference_in_changes_between_members_as_percent_of_their_mean_size": 0.0}, "LC-ωPBE-D3(BJ) against ωB97M-V": {"on_each_member's_sign": {"agree": 1, "disagree": 0, "too_close_to_tell": 1}, "on_each_pair's_order": {"agree": 1, "disagree": 0}, "mean_difference": 1.6, "mean_absolute_difference_as_percent_of_the_mean_size": 37.8, "mean_absolute_difference_in_changes_between_members_as_percent_of_their_mean_size": 44.7}, "CCSD(T) against ωB97M-V": {"on_each_member's_sign": {"agree": 1, "disagree": 0, "too_close_to_tell": 1}, "on_each_pair's_order": {"agree": 1, "disagree": 0}, "mean_difference": 1.4, "mean_absolute_difference_as_percent_of_the_mean_size": 31.1, "mean_absolute_difference_in_changes_between_members_as_percent_of_their_mean_size": 10.5}, "ωB97M-V in C-PCM against ωB97M-V": {"on_each_member's_sign": {"agree": 1, "disagree": 0, "too_close_to_tell": 1}, "on_each_pair's_order": {"agree": 1, "disagree": 0}, "mean_difference": 0.7, "mean_absolute_difference_as_percent_of_the_mean_size": 15.6, "mean_absolute_difference_in_changes_between_members_as_percent_of_their_mean_size": 5.3}}}]}